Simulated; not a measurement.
{"formula": "Rb2AgAcBr6", "space_group": "P2_1/c", "property": "Bader charges", "method": {"name": "r²SCAN+rVV10, with Bader's analysis of the density", "program": "our DFT code", "known_error": "In our tests on over 100 crystals, our DFT code's and VASP's mean charges of an element differed by 0.01 e in the median, and by about 0.3 e at most, in perchlorates, where our DFT code's match a calculation with all the electrons."}, "notes": ["A Bader charge is not an oxidation state: in a salt it's usually smaller, and in an alloy it also counts how the atoms share the space.", "Our own script averages the atoms' charges, and gives any maximum of the density on a bond between two like atoms of a non-metal or metalloid to those atoms.", "The values leave out spin–orbit coupling.", "The remaining notes are on the crystal's structure and ground state.", "r²SCAN+rVV10 puts Cu's and Ag's filled d levels too high, so such a compound's gap is typically 1 to 2 eV too narrow, and can close."], "values": {"mean_charges_e": {"Rb": 0.85, "Ag": 0.56, "Ac": 2.14, "Br": -0.73}, "mean_basin_volumes_Å3": {"Rb": 29.0, "Ag": 20.3, "Ac": 25.2, "Br": 41.7}}, "structure": {"cell": {"a": 7.672, "b": 8.284, "c": 13.408, "beta": 123.27}, "sites": [["Rb", "4e", 0.2145, 0.0844, 0.7474], ["Ag", "2a", 0, 0, 0], ["Ac", "2d", 0.5, 0, 0.5], ["Br", "4e", 0.1277, 0.1971, 0.4491], ["Br", "4e", 0.2602, 0.6889, 0.4516], ["Br", "4e", 0.3424, 0.022, 0.2393]], "relaxed_in": "r²SCAN+rVV10", "starting_structure": "a calculated one from the Alexandria database"}, "ground_state": {"method": "r²SCAN+rVV10", "program": "our DFT code", "energy_above_hull_meV_per_atom": 67, "magnetic_order": "none"}, "run_times": {"this_property": ["Our DFT code, r²SCAN+rVV10 single point with Bader charges (20 atoms, 60 k-points): 34 s on 16 vCPUs (AMD EPYC)."]}}